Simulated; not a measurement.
{"formula": "Fe6IrGa", "space_group": "R-3m", "property": "magnetic ground state among collinear orders", "method": {"name": "r²SCAN", "program": "dft", "known_error": "On metals of V to Ni other than oxides and halides in our tests, it told rightly whether a magnet has a net moment or is an antiferromagnet in 82 of 96, made strong magnets' net moments 14% too large on average, and gave moments to 13 of 22 that have no magnetic order. Its competing phases and elements may have used any of our builds. Put on one zero, their energies agreed within 0.13 meV per atom in nine of ten, but about one magnetic run in fifty ended in another state."}, "notes": ["The moments are spins alone, and a site's is that within a sphere whose radius is about 0.4 of its atom's shortest bond.", "A label such as Fe1 counts that element's sites, in the structure's order.", "The values with spin–orbit coupling rest on a further run, with no atom moved and the spins started along c. All the others leave it out.", "Moments that are too large can reverse the polarisation's sign, as they do in iron.", "r²SCAN puts the magnetic metals Cr, Fe and Co too low in energy beside many of their compounds, so one that has been made can seem unstable, most of all where that element is among its competing phases.", "In our tests r²SCAN made most magnetic metals' net moments too large, a few by over half. A weak moment can be several times too large, and even a large one may not be real.", "The magnetic orders were compared without spin–orbit coupling, which is strong on Ir, and can change which is lowest."], "caution": "Some of these results are doubtful; see the notes after them.", "structure": {"cell": {"a": 4.129, "c": 20.327}, "sites": [["Fe", "6c", 0, 0, 0.1246], ["Fe", "6c", 0, 0, 0.2475], ["Fe", "6c", 0, 0, 0.3751], ["Ir", "3a", 0, 0, 0], ["Ga", "3b", 0, 0, 0.5]], "relaxed_in": "r²SCAN", "starting_structure": "a calculated one from the Alexandria database"}, "values": {"magnetic_order": "ferromagnetic", "kind_of_order_is_decided_in_this_method": true, "net_moment_μB_per_formula_unit": 17.35, "magnetisation_T": 2.02, "site_moments_μB": {"Fe1": 2.82, "Fe2": 2.76, "Fe3": 3.02, "Ir": 0.92, "Ga": -0.1}, "spin_polarisation_at_fermi_level_percent": -29, "with_spin_orbit": {"sizes_of_spin_moments_μB": {"Fe": {"from": 2.78, "to": 3.03}, "Ir": 0.91}, "net_spin_moment_μB_per_formula_unit": 17.43}, "without_it_on_the_same_k_points": {"sizes_of_spin_moments_μB": {"Fe": {"from": 2.78, "to": 3.05}, "Ir": 0.95}, "net_spin_moment_μB_per_formula_unit": 17.52}, "list_of_orders": [{"order": "parallel spins", "energy_meV_per_magnetic_atom": 0}, {"order": "spins opposed in none of the Fe1–Fe2 pairs at 2.51 Å, none of the Fe2–Fe3 pairs at 2.55 Å, all at 2.60 Å and none of the Fe1–Fe3 pairs at 2.92 Å", "energy_meV_per_magnetic_atom": 89}, {"order": "spins opposed in 1/4 of the Fe1–Fe2 pairs at 2.51 Å, none of the Fe2–Fe3 pairs at 2.55 Å, none at 2.60 Å and none of the Fe1–Fe3 pairs at 2.92 Å", "energy_meV_per_magnetic_atom": 91}, {"order": "spins opposed in all of the Fe1–Fe2 pairs at 2.51 Å, none of the Fe2–Fe3 pairs at 2.55 Å, none at 2.60 Å and all of the Fe1–Fe3 pairs at 2.92 Å", "energy_meV_per_magnetic_atom": 318}]}, "ground_state": {"method": "r²SCAN", "program": "dft", "energy_above_hull_meV_per_atom": 28}, "notes_on_the_results": {"notes": ["By their coarse meshes of k-points, the list's energies can be several meV off.", "The polarisation is averaged over about 0.1 eV, and is negative since it favours the minority spin.", "This is the lowest state found from 35 collinear starts. The list's distances and energies, per Fe, are from rougher runs with fewer k-points, on the structure relaxed from parallel spins. With the two compared states relaxed and with the full k-points, the best other state of short period (spins opposed in 1/4 of the Fe1–Fe2 pairs at 2.51 Å, 1/3 of Fe2–Fe3 at 2.55 Å, none at 2.60 Å and 2/3 of Fe1–Fe3 at 2.92 Å) lies 165 meV per Fe higher. An order that turns over less often, as with two layers up and two down, or unevenly, as with one spin in four, lies closer to parallel spins, at +85 meV per Fe with the full k-points, but isn't counted as the best other state. At least one more order whose period is longer than the shortest in its direction lies closer too, and isn't counted either. The list leaves out further states, from +117 up."]}}